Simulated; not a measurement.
{"reaction": "[Sn(H₂O)₅]²⁺ + C₅H₇O₂⁻ ⇌ [Sn(C₅H₇O₂)(H₂O)₂]⁺ + 3 H₂O", "what": "Binding of C₅H₇O₂⁻, to give Sn(II) with 1 × acetylacetonate, at a net charge of +1", "ligand": {"name": "acetylacetonate", "as_a_neutral_molecule": "C₅H₈O₂", "SMILES_without_its_movable_protons,_and_with_its_donors_numbered": "CC(=[O:1])[CH-:3]C(C)=[O:2]"}, "about": "An equilibrium in water at 25 °C and infinite dilution, of the sort that decides what wet etches, cleans and polishes dissolve and keep in solution. A complex here has one central atom, and is given in its lowest form found, with whatever number of bound waters that has. Ions and ligands are crossed to fill series, so many of these species would really precipitate, polymerise or react further, or form too slowly to be seen, and none of that is considered.", "series": ["Binding of C₅H₇O₂⁻, to give M(II) with 1 × acetylacetonate, at a net charge of +1", "Binding of L, with a charge of −1, to give Sn(II) with 1 × L, at a net charge of +1", "Binding of C₅H₇O₂⁻, to give Sn(II) with n × acetylacetonate, at a net charge of +2 − n"], "method": {"solvent": "There are two models of the water, both inside a continuum. The fuller one gives each solute 12 explicit outer waters, beyond any that are bound to its centre. The other has no outer waters. The continuum has no hydrogen bonds, and hydrates small or highly charged ions too weakly, so without outer waters a reaction that neutralises charge is often too favourable by many powers of ten.", "structures": "The learned potential OrbMol-v2, with a cheap continuum and corrections from DFT, searched the number of bound waters, the donors, the protons' places, the shape and the conformation. The lowest forms were then relaxed in B3LYP-D4 by PySCF, in C-PCM water with SMD's radii, with def2-SVP on H to F, def2-TZVP on heavier atoms (less the main groups' f functions), and diffuse functions on N, chalcogens and halogens. They were ranked by their free energy in ωB97M-V, the main method, less 8 kJ/mol for each bound water, which is our estimate of its gain from outer waters. The lowest was given outer waters, as were any close second and any likely form with one or two more bound waters, which may last only among outer ones. The lowest of those was then taken, by that method and the potential's vibrations, or by DFT's own where those were in doubt. It's used in every method. The model with no outer waters uses the form from which that cluster was begun, which needn't be its own lowest. Except under its clusters, a species is described below as it is with no outer waters.", "outer_waters": "The learned potential searched about 250 arrangements of the outer waters on that form, and B3LYP-D4 relaxed the whole of the likeliest cluster in which the solute keeps its protons and ligands. Its vibrations are from one-sided differences of DFT's forces, less the potential's estimate of their anharmonic error. A solute X has the chemical potential of X(H₂O)₁₂, less that of (H₂O)₁₂ at a twelfth of the liquid's concentration. One minimum so stands for the liquid's many arrangements. Bound waters may come off as it relaxes, which leaves more than 12 outer ones, and those further ones are subtracted at water's own chemical potential. The solute's conformation isn't searched again among the waters, so it may keep an inner hydrogen bond that they would really open. A free ligand, or an ion with only water's ligands, usually has the mean of two or three independent searches. Any CCSD(T) value with outer waters is ωB97M-V's, plus what CCSD(T) changes in the reaction without them, in which each proton is for this counted as H₃O⁺ less H₂O. There is none if a species has another form among the waters.", "free_energies": "All methods share the terms for nuclear motion: a rigid rotor with B3LYP-D4's unscaled harmonic vibrations, from differences of its forces, with Grimme's free-rotor entropy for modes under about 100 cm⁻¹. Small imaginary wavenumbers, which waters' nearly free turns often give, count as real. The terms include the spin's multiplicity and the symmetry number, which for a complex and its clusters is that of its donors on the nearest ideal polyhedron, halved if it's chiral and its ligand isn't. A linear complex has the whole molecule's, if that is larger. Other forms, conformers and orbital degeneracy aren't counted. Solutes are at 1 mol/L, and water is the pure liquid.", "further_searches": "The outer waters of [Sn(H₂O)₅]²⁺ were searched three more times than usual, since its first result was in doubt, and it has the mean of the clusters that are given below.", "energies": "Final energies are single points by PySCF, in the def2-TZVPD basis with density fitting, in SMD's continuum of water at 25 °C, with SMD18's radii for Br and I and at least 2 Å for each metal. Elements past Kr have def2's scalar-relativistic core potentials, and there is no other relativity, no spin–orbit coupling and no counterpoise correction. The second continuum is C-PCM, with 1.2 times the van der Waals radii (1.32 Å for H, and at least 2.4 Å for metals) and no surface tensions. The values in a vacuum are on the same structures. There most ions with two or more negative charges don't bind their last electrons, which only the basis holds in. CCSD(T) is a composite estimate of its basis limit in a vacuum, with ωB97M-V's solvation energy added: Hartree–Fock in quadruple zeta, MP2's correlation extrapolated from triple and quadruple zeta (both by PySCF), and Psi4's DLPNO-CCSD(T) less its local MP2 in triple zeta, with its normal cut-offs, but for a tight one on pairs and looser ones on triples. The bases are jun-cc-pV(n+d)Z for H, B to F and Al to Cl, cc-pwCVnZ for the d block, and aug-cc-pwCVnZ less its highest diffuse shell for the heavier p block, with core potentials from Cu on. The d block's outer cores and the heavier p block's d shells are correlated, and other cores are frozen. On 14 small reactions of ours, the local approximation was 0.014 eV (0.6% of their mean size) from canonical CCSD(T) on average, and at most 0.04 eV (3%), and bound every complex a little too weakly.", "water": "With outer waters, a water molecule's chemical potential is the step from (H₂O)₁₂ to (H₂O)₁₃, by the means of about 16 searches of each. Without them, it's that of one molecule in the continuum, at 55.34 mol/L.", "properties": "Charges, spins and Wiberg's bond orders are of ωB97M-V's orbitals in SMD, in intrinsic atomic orbitals that are built on the free atoms' Hartree–Fock orbitals. The frontier levels are that calculation's too, where the lowest empty one is often a diffuse state, and the dipole is about the centre of mass.", "tests": "Of 464 species that were searched again with twice the starts, 13 came out over 14 kJ/mol lower with outer waters, which is 2.5 powers of ten in a constant, and 13 as much higher. The largest fall was 25 kJ/mol. Of 925 searches of outer waters on ions that had several, 1 ended over 25 kJ/mol above their middle one, or the lower of two. Such a stray is left out, but wouldn't be noticed in a complex with a ligand, which nearly always has only one. In 189 reactions with no outer waters, ωB97M-V/def2-QZVPPD was 2.9 kJ/mol from the main method on average (4.2% of their free energies' mean size). In 189 reactions with no outer waters, ωB97M-V by Psi4 was 0.9 kJ/mol from the main method on average (1.3% of their free energies' mean size).", "runs": "The runs below include those on rival forms, whose warnings needn't apply to the forms that are used."}, "results": [{"model": "with 12 outer waters", "equation": "[Sn(H₂O)₅]²⁺ + C₅H₇O₂⁻ ⇌ [Sn(C₅H₇O₂)(H₂O)₂]⁺ + 3 H₂O", "known_error": "Against 553 binding constants that were measured, or follow from measured constants, ωB97M-V's values with 12 outer waters were 2.5 powers of ten off on average (50% of their mean size), with a mean error of +1.8. The other methods' average misses were: PBE0-D3(BJ) 3.3, r²SCAN-D4 2.9, CCSD(T) 2.5 (on 131). Between like-charged cases that differ only in the ion or the ligand, the 2741 changes were off by 67% of their measured mean size, and 92% of the 1754 of a power of ten or more had the right sign. Within one oxidation state, the 2708 changes were off by 67% of their measured mean size, and 92% of the 1736 of a power of ten or more had the right sign. The check of ωB97M-V, whose marks were 2 powers of ten, 50% and 85%, was missed. For the 172 with a ligand that we class, like this one, as binding by two donors, the mean error was +2.3, with a standard deviation of 1.8. For the 137 with this case's charges, the mean error was +1.3, with a standard deviation of 2.0. For the 15 with this ion, the mean error was +0.1, with a standard deviation of 3.9. For the 27 with this ligand, the mean error was +2.8, with a standard deviation of 1.5.", "scatter": "Independent searches of one solute's outer waters scatter by about 6 kJ/mol, which here is a standard deviation of about 1.3 in the value.", "log₁₀ K of binding": {"ωB97M-V": 8.4, "PBE0-D3(BJ)": 9.7, "r²SCAN-D4": 7.7, "CCSD(T)": 10.5}, "agreement": "The 4 methods agree in sign, and span 2.8, or 33% of ωB97M-V's value. They share the structures and the model of the water, whose errors aren't in that spread."}, {"model": "with no outer waters", "equation": "[Sn(H₂O)₅]²⁺ + C₅H₇O₂⁻ ⇌ [Sn(C₅H₇O₂)(H₂O)₂]⁺ + 3 H₂O", "known_error": "Against 553 binding constants that were measured, or follow from measured constants, ωB97M-V's values with no outer waters were 9.3 powers of ten off on average (185% of their mean size), with a mean error of +9.3. The other methods' average misses were: PBE0-D3(BJ) 10.0, r²SCAN-D4 10.1, LC-ωPBE-D3(BJ) 10.4, CCSD(T) 9.1 (on 188). Between like-charged cases that differ only in the ion or the ligand, the 2741 changes were off by 121% of their measured mean size, and 93% of the 1754 of a power of ten or more had the right sign. Within one oxidation state, the 2708 changes were off by 120% of their measured mean size, and 93% of the 1736 of a power of ten or more had the right sign. The check of ωB97M-V, whose marks were 2 powers of ten, 50% and 85%, was missed. For the 172 with a ligand that we class, like this one, as binding by two donors, the mean error was +9.8, with a standard deviation of 4.6. For the 137 with this case's charges, the mean error was +7.7, with a standard deviation of 4.2. For the 15 with this ion, the mean error was +10.8, with a standard deviation of 7.8. For the 27 with this ligand, the mean error was +10.1, with a standard deviation of 3.0.", "log₁₀ K of binding": {"ωB97M-V": 21.1, "PBE0-D3(BJ)": 20.9, "r²SCAN-D4": 20.2, "LC-ωPBE-D3(BJ)": 22.8, "CCSD(T)": 23.1}, "agreement": "The 5 methods agree in sign, and span 2.9, or 14% of ωB97M-V's value. They share the structures and the model of the water, whose errors aren't in that spread.", "in_another_continuum": {"ωB97M-V in C-PCM": 26.9}}], "free_energy's_parts_kJ_per_mol": {"ωB97M-V energy in a vacuum": -908.6, "ωB97M-V SMD solvation": 820.9, "B3LYP-D4 nuclear motion, with spin and symmetry": -32.5, "total with no outer waters": -120.2, "ωB97M-V change to the model with outer waters": 72.2, "total with 12 outer waters": -48.0}, "species": [{"species": "[Sn(H₂O)₅]²⁺", "spin": "singlet", "coordination_number": 5, "shape": "irregular, and nearest to square pyramidal", "bonds_to_the_centre": [{"donor": "H₂O", "B3LYP-D4_lengths_Å": [2.319, 2.481, 2.482, 2.491, 2.507], "ωB97M-V_bond_orders": [0.33, 0.26, 0.25, 0.25, 0.25]}], "ωB97M-V_charges_e": {"Sn": 1.26, "H₂O, on average": 0.15}, "most_positive_proton": {"on": "O", "ωB97M-V_charge_e": 0.44, "B3LYP-D4_bond_length_Å": 0.973}, "ωB97M-V_levels_eV": {"highest filled": -10.221, "lowest empty": 0.489}, "ωB97M-V_dipole_D": 5.11, "ωB97M-V_SMD_solvation_energy_kJ_per_mol": -917.5, "CCSD_T1_diagnostic": 0.0118, "B3LYP-D4_zero_point_energy_kJ_per_mol": 315.7, "symmetry_number": 4, "searched": {"relaxations by the learned potential": 264, "constitutions ranked by DFT": 10, "forms that DFT began to relax": 6}, "other_forms": [{"form": "[Sn(H₂O)₆]²⁺", "spin": "singlet", "shape": "pentagonal pyramidal", "donors": {"H₂O": 6}, "free_energy_above_it_with_no_outer_waters_kJ_per_mol": {"ωB97M-V": 6.6, "PBE0-D3(BJ)": 8.4, "r²SCAN-D4": 5.4, "LC-ωPBE-D3(BJ)": 10.0}}, {"form": "[Sn(H₂O)₄]²⁺", "spin": "singlet", "shape": "seesaw", "donors": {"H₂O": 4}, "free_energy_above_it_with_no_outer_waters_kJ_per_mol": {"ωB97M-V": 3.4, "PBE0-D3(BJ)": 4.0, "r²SCAN-D4": 6.8, "LC-ωPBE-D3(BJ)": -0.4}}], "forms_compared_with_outer_waters": {"about": "Each is from its own search, and as DFT left it. Their free energies are by ωB97M-V and the learned potential's vibrations, and are unsure by about 10 kJ/mol. ", "forms": [{"form": "[Sn(H₂O)₅]²⁺", "spin": "singlet", "shape": "square pyramidal", "donors": {"H₂O": 5}, "free_energy_kJ_per_mol": 0}, {"form": "[Sn(H₂O)₆]²⁺", "spin": "singlet", "shape": "pentagonal pyramidal", "donors": {"H₂O": 6}}]}, "its_clusters_with_outer_waters": [{"hydrogen_bonds_given_to_the_outer_waters": 8, "hydrogen_bonds_taken_from_them": 2, "ωB97M-V_charge_on_them_e": 0.56, "B3LYP-D4_bonds_to_the_centre_Å": {"H₂O": [2.218, 2.295, 2.387, 2.653, 2.821]}, "ωB97M-V_chemical_potential_less_that_with_no_outer_waters_kJ_per_mol": -32.2}, {"hydrogen_bonds_given_to_the_outer_waters": 9, "hydrogen_bonds_taken_from_them": 3, "ωB97M-V_charge_on_them_e": 0.55, "B3LYP-D4_bonds_to_the_centre_Å": {"H₂O": [2.281, 2.332, 2.442, 2.587, 2.758]}, "ωB97M-V_chemical_potential_less_that_with_no_outer_waters_kJ_per_mol": -6.0}, {"hydrogen_bonds_given_to_the_outer_waters": 9, "hydrogen_bonds_taken_from_them": 2, "ωB97M-V_charge_on_them_e": 0.58, "B3LYP-D4_bonds_to_the_centre_Å": {"H₂O": [2.224, 2.322, 2.39, 2.698, 2.752]}, "ωB97M-V_chemical_potential_less_that_with_no_outer_waters_kJ_per_mol": -17.1}, {"hydrogen_bonds_given_to_the_outer_waters": 10, "hydrogen_bonds_taken_from_them": 2, "ωB97M-V_charge_on_them_e": 0.6, "B3LYP-D4_bonds_to_the_centre_Å": {"H₂O": [2.259, 2.321, 2.441, 2.565, 2.777]}, "ωB97M-V_chemical_potential_less_that_with_no_outer_waters_kJ_per_mol": -20.9}, {"hydrogen_bonds_given_to_the_outer_waters": 10, "hydrogen_bonds_taken_from_them": 2, "ωB97M-V_charge_on_them_e": 0.63, "B3LYP-D4_bonds_to_the_centre_Å": {"H₂O": [2.229, 2.364, 2.514, 2.525, 2.742]}, "ωB97M-V_chemical_potential_less_that_with_no_outer_waters_kJ_per_mol": -21.6}]}, {"species": "C₅H₇O₂⁻", "spin": "singlet", "ωB97M-V_most_negative_donor's_charge_e": -0.73, "ωB97M-V_levels_eV": {"highest filled": -7.917, "lowest empty": 1.159}, "ωB97M-V_dipole_D": 3.38, "ωB97M-V_SMD_solvation_energy_kJ_per_mol": -252.1, "CCSD_T1_diagnostic": 0.0166, "B3LYP-D4_zero_point_energy_kJ_per_mol": 285.4, "symmetry_number": 1, "searched": {"relaxations by the learned potential": 176, "constitutions ranked by DFT": 1, "forms that DFT began to relax": 3}, "its_clusters_with_outer_waters": [{"hydrogen_bonds_given_to_the_outer_waters": 0, "hydrogen_bonds_taken_from_them": 6, "ωB97M-V_charge_on_them_e": -0.41, "ωB97M-V_chemical_potential_less_that_with_no_outer_waters_kJ_per_mol": -14.3}, {"hydrogen_bonds_given_to_the_outer_waters": 0, "hydrogen_bonds_taken_from_them": 5, "ωB97M-V_charge_on_them_e": -0.37, "ωB97M-V_chemical_potential_less_that_with_no_outer_waters_kJ_per_mol": -11.1}, {"hydrogen_bonds_given_to_the_outer_waters": 0, "hydrogen_bonds_taken_from_them": 5, "ωB97M-V_charge_on_them_e": -0.37, "ωB97M-V_chemical_potential_less_that_with_no_outer_waters_kJ_per_mol": -7.1}]}, {"species": "[Sn(C₅H₇O₂)(H₂O)₂]⁺", "spin": "singlet", "coordination_number": 4, "shape": "distorted seesaw", "opposite_each_other": ["H₂O and H₂O"], "bonds_to_the_centre": [{"donor": "carbonyl O of C₅H₇O₂", "B3LYP-D4_lengths_Å": [2.163, 2.168], "ωB97M-V_bond_orders": [0.46, 0.46]}, {"donor": "H₂O", "B3LYP-D4_lengths_Å": [2.529, 2.532], "ωB97M-V_bond_orders": [0.23, 0.23]}], "ωB97M-V_charges_e": {"Sn": 1.19, "C₅H₇O₂": -0.44, "H₂O, on average": 0.13}, "most_positive_proton": {"on": "O", "ωB97M-V_charge_e": 0.429, "B3LYP-D4_bond_length_Å": 0.972}, "ωB97M-V_levels_eV": {"highest filled": -9.267, "lowest empty": 0.322}, "ωB97M-V_dipole_D": 3.83, "ωB97M-V_SMD_solvation_energy_kJ_per_mol": -256.3, "CCSD_T1_diagnostic": 0.0157, "B3LYP-D4_zero_point_energy_kJ_per_mol": 416.4, "symmetry_number": 2, "searched": {"relaxations by the learned potential": 220, "constitutions ranked by DFT": 27, "forms that DFT began to relax": 9}, "other_forms": [{"form": "[Sn(C₅H₇O₂)(H₂O)₃]⁺", "spin": "singlet", "shape": "square pyramidal", "donors": {"carbonyl O of C₅H₇O₂": 2, "H₂O": 3}, "free_energy_above_it_with_no_outer_waters_kJ_per_mol": {"ωB97M-V": 15.9, "PBE0-D3(BJ)": 16.8, "r²SCAN-D4": 13.8, "LC-ωPBE-D3(BJ)": 20.6}}, {"form": "[Sn(C₅H₇O₂)(H₂O)]⁺", "spin": "singlet", "shape": "trigonal pyramidal", "donors": {"carbonyl O of C₅H₇O₂": 2, "H₂O": 1}, "free_energy_above_it_with_no_outer_waters_kJ_per_mol": {"ωB97M-V": 4.5, "PBE0-D3(BJ)": 3.3, "r²SCAN-D4": 6.3, "LC-ωPBE-D3(BJ)": 2.1}}], "B3LYP-D4_harmonic_wavenumbers_cm⁻¹": "17 31 49 62 78 83 91 100 135 165 167 183 196 227 236 255 394 407 417 427 487 507 565 568 672 676 824 950 964 1026 1031 1037 1039 1224 1292 1349 1356 1366 1419 1420 1432 1438 1561 1574 1575 1577 3036 3036 3111 3111 3162 3163 3226 3739 3739 3818 3818", "B3LYP-D4_atoms_Å": "Sn 0.000 0.000 0.000; C 2.385 -3.720 -0.744; C 1.950 -2.464 -0.047; O 0.988 -1.827 -0.621; C 2.588 -2.069 1.141; C 2.316 -0.923 1.908; C 3.114 -0.652 3.150; O 1.412 -0.045 1.638; H 3.204 -4.226 -0.218; H 1.523 -4.401 -0.830; H 2.703 -3.470 -1.769; H 3.386 -2.716 1.501; H 3.596 0.335 3.059; H 2.429 -0.598 4.012; H 3.876 -1.419 3.332; O 2.066 1.011 -1.051; O -1.090 -1.617 1.614; H 1.978 1.138 -2.010; H 2.843 0.436 -0.943; H -0.481 -2.330 1.871; H -1.865 -2.069 1.239", "forms_compared_with_outer_waters": {"about": "Each is from its own search, and as DFT left it. Their free energies are by ωB97M-V and the learned potential's vibrations, and are unsure by about 10 kJ/mol. ", "forms": [{"form": "[Sn(C₅H₇O₂)(H₂O)₂]⁺", "spin": "singlet", "shape": "seesaw", "donors": {"carbonyl O of C₅H₇O₂": 2, "H₂O": 2}, "free_energy_kJ_per_mol": 0}, {"form": "[Sn(C₅H₇O₂)(H₂O)₃]⁺", "spin": "singlet", "shape": "square pyramidal", "donors": {"carbonyl O of C₅H₇O₂": 2, "H₂O": 3}}]}, "its_clusters_with_outer_waters": [{"hydrogen_bonds_given_to_the_outer_waters": 4, "hydrogen_bonds_taken_from_them": 3, "ωB97M-V_charge_on_them_e": 0.18, "B3LYP-D4_bonds_to_the_centre_Å": {"carbonyl O of C₅H₇O₂": [2.19, 2.197], "H₂O": [2.505, 2.52]}, "ωB97M-V_chemical_potential_less_that_with_no_outer_waters_kJ_per_mol": 14.7}], "the_first_cluster's_B3LYP-D4_atoms_Å": "Sn 0.000 0.000 0.000; C 2.199 -3.792 -1.068; C 1.880 -2.548 -0.293; O 0.949 -1.814 -0.798; C 2.585 -2.258 0.886; C 2.437 -1.125 1.701; C 3.321 -0.942 2.899; O 1.582 -0.181 1.504; H 3.014 -4.369 -0.613; H 1.293 -4.418 -1.130; H 2.471 -3.514 -2.099; H 3.349 -2.974 1.184; H 3.888 -0.004 2.781; H 2.693 -0.830 3.797; H 4.018 -1.778 3.034; O 1.857 1.096 -1.305; O -1.007 -1.761 1.470; H 1.539 1.132 -2.249; H 2.735 0.628 -1.306; H -1.475 -1.237 2.179; H -1.726 -2.159 0.922; O 2.547 3.236 0.238; H 2.223 2.571 -0.419; H 2.503 4.099 -0.201; O -2.236 -0.180 3.273; H -3.166 -0.171 2.946; H -1.882 0.711 3.034; O 0.817 1.055 -3.781; H 0.651 1.915 -4.195; H -0.080 0.653 -3.641; O -1.136 -2.659 -2.438; H -1.813 -2.742 -1.728; H -0.304 -2.491 -1.945; O 1.450 2.337 2.631; H 1.589 1.392 2.399; H 1.798 2.805 1.840; O 4.908 1.908 0.800; H 5.688 2.451 0.610; H 4.135 2.498 0.629; O 4.330 0.015 -1.103; H 4.871 0.182 -1.889; H 4.644 0.671 -0.431; O -1.280 2.323 2.548; H -0.288 2.364 2.558; H -1.525 2.476 1.623; O -1.603 -0.130 -3.351; H -2.083 0.300 -2.626; H -1.451 -1.059 -3.034; O -2.936 -2.577 -0.322; H -3.638 -3.219 -0.140; H -3.383 -1.704 -0.429; O -4.793 -0.136 2.176; H -5.258 -0.980 2.286; H -4.562 -0.097 1.221; O -3.922 -0.008 -0.478; H -4.542 0.252 -1.178; H -3.186 0.624 -0.543"}], "run_times": ["a search by a learned potential (OrbMol-v2, with a cheap continuum), with single points by B3LYP-D4 in C-PCM water in PySCF, 3 runs (3 to 19 atoms): 18 to 232 s each on 8 vCPUs (AMD EPYC).", "relaxation of the likeliest forms by B3LYP-D4 in C-PCM water, in PySCF, 3 runs (13 to 24 atoms): 118 to 660 s each on 8 vCPUs (AMD EPYC).", "a search by a learned potential (OrbMol-v2, with a cheap continuum), with single points and forces by B3LYP-D4 in C-PCM water in PySCF (19 atoms): 189 s on 8 vCPUs (AMD EPYC).", "relaxation of the likeliest forms by B3LYP-D4 in C-PCM water, in PySCF, 2 runs (3 to 14 atoms): 17 to 129 s each on 4 vCPUs (AMD EPYC).", "vibrations by B3LYP-D4 in C-PCM water, in PySCF, 3 runs (3 to 14 atoms): 5 to 442 s each on 4 vCPUs (AMD EPYC).", "def2-TZVPD single points in PySCF, in four functionals in SMD water, and in ωB97M-V also in C-PCM and a vacuum, 11 runs (3 to 24 atoms): 11 to 896 s each on 4 vCPUs (AMD EPYC, Intel Xeon).", "vibrations by B3LYP-D4 in C-PCM water, in PySCF, 5 runs (16 to 24 atoms): 189 to 596 s each on 16 vCPUs (AMD EPYC, Intel Xeon).", "a search of outer waters by a learned potential (OrbMol-v2, with a cheap continuum), 12 runs (50 to 60 atoms): 580 to 1,963 s each on 32 vCPUs (AMD EPYC, Intel Xeon).", "relaxation with outer waters by B3LYP-D4 in C-PCM water, in PySCF, 12 runs (50 to 60 atoms): 406 to 1,257 s each on 16 vCPUs (AMD EPYC).", "def2-TZVPD single points in PySCF, in three functionals in SMD water, 10 runs (50 to 55 atoms): 682 to 1,220 s each on 16 vCPUs (AMD EPYC, Intel Xeon).", "vibrations with outer waters by B3LYP-D4 in C-PCM water, in PySCF, 18 runs (50 to 57 atoms): 952 to 3,290 s each on 32 vCPUs (AMD EPYC, Intel Xeon).", "a search by a learned potential (OrbMol-v2, with a cheap continuum), with single points and forces by B3LYP-D4 in C-PCM water in PySCF (27 atoms): 596 s on 16 vCPUs (AMD EPYC).", "def2-TZVPD single points in PySCF, in three functionals in SMD water, 2 runs (57 to 60 atoms): 1,336 to 1,368 s each on 32 vCPUs (AMD EPYC)."]}